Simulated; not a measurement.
{"formula": "CrVMoO6", "space_group": "P4_2nm", "property": "Bader charges", "method": {"name": "r²SCAN+U (U = 1 eV on Cr, 1 eV on V and 2.7 eV on Mo), with Bader's analysis of the density", "program": "our DFT code", "known_error": "In our tests on over 100 crystals, our DFT code's and VASP's mean charges of an element differed by 0.01 e in the median, and by about 0.3 e at most, in perchlorates, where our DFT code's match a calculation with all the electrons."}, "notes": ["A Bader charge is not an oxidation state: in a salt it's usually smaller, and in an alloy it also counts how the atoms share the space.", "Our own script averages the atoms' charges, and gives any maximum of the density on a bond between two like atoms of a non-metal or metalloid to those atoms.", "The remaining notes are on the crystal's structure and ground state.", "The gap in r²SCAN+U may be too narrow, but a U on Mo or W can also open a gap in a crystal that is really a metal.", "r²SCAN+U can choose the wrong magnetic order, or give one to a crystal that really has none."], "caution": "The crystal's structure or ground state is in some doubt; see the notes after the results.", "values": {"mean_charges_e": {"Cr": 1.94, "V": 2.24, "Mo": 2.69, "O": -1.15}, "mean_basin_volumes_Å3": {"Cr": 7.6, "V": 6.9, "Mo": 9.3, "O": 11.5}}, "structure": {"cell": {"a": 4.512, "c": 9.121}, "sites": [["Cr", "2a", 0, 0, 0], ["V", "2a", 0, 0, 0.3356], ["Mo", "2a", 0, 0, 0.665], ["O", "4c", 0.1946, 0.1946, 0.498], ["O", "4c", 0.1992, 0.1992, 0.1681], ["O", "4c", 0.2032, 0.2032, 0.8344]], "relaxed_in": "r²SCAN+U (U = 1 eV on Cr, 1 eV on V and 2.7 eV on Mo)", "starting_structure": "a calculated one from the Alexandria database"}, "ground_state": {"method": "r²SCAN+U", "program": "our DFT code", "energy_above_hull_meV_per_atom": 0, "magnetic_order": "ferromagnetic"}, "notes_on_the_results": {"notes": ["The remaining notes are on the crystal's structure and ground state.", "The gap depends on the magnetic order: on the k-points of the final runs in r²SCAN+U, an order with opposed spins at +17.4 meV per Cr or V or Mo atom has a gap about 0.3 eV wider than the given order's."]}, "run_times": {"this_property": ["Our DFT code, r²SCAN+U single point with Bader charges (18 atoms, 192 k-points, spin-polarised): 69 s on 4 vCPUs (AMD EPYC)."]}}